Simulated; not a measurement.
{"formula": "Ba2LaMg", "space_group": "P4mm", "property": "Bader charges", "method": {"name": "r²SCAN, with Bader's analysis of the density", "program": "our DFT code", "known_error": "In our tests on over 100 crystals, our DFT code's and VASP's mean charges of an element differed by 0.01 e in the median, and by about 0.3 e at most, in perchlorates, where our DFT code's match a calculation with all the electrons."}, "notes": ["Sites are numbered by element in the order of the structure's list, and are given only where an element's atoms differ by 0.05 e or more.", "A Bader charge is not an oxidation state: in a salt it's usually smaller, and in an alloy it also counts how the atoms share the space.", "Our own script averages the atoms' charges, and gives any maximum of the density on a bond between two like atoms of a non-metal or metalloid to those atoms.", "The remaining notes are on the crystal's structure and ground state.", "r²SCAN can give a metal moments that are too large, or that the real one lacks, and can choose the wrong order."], "caution": "Some of these results are doubtful; see the notes after them.", "structure": {"cell": {"a": 4.231, "c": 10.525}, "sites": [["Ba", "1a", 0, 0, 0], ["Ba", "1b", 0.5, 0.5, 0.355], ["La", "1a", 0, 0, 0.621], ["Mg", "1b", 0.5, 0.5, 0.7789]], "relaxed_in": "r²SCAN", "starting_structure": "a calculated one from the Alexandria database"}, "values": {"mean_charges_e": null}, "ground_state": {"method": "r²SCAN", "program": "our DFT code", "energy_above_hull_meV_per_atom": 71, "magnetic_order": "ferromagnetic"}, "notes_on_the_results": {"notes": ["A run for this analysis departs from the ground state's: a moment differs by 0.36 μB. So one of the two isn't converged, or they are in different states. For that reason its figures, which follow, don't count as the crystal's values.", "Bader charges, in e, as each element's mean: Ba +0.53, La −0.05 and Mg −1.01.", "Where an element's atoms differ, their charges by site are: Ba1 +0.65 and Ba2 +0.41.", "The atoms' regions have mean volumes, in Å³, of: Ba 48.4, La 49.0 and Mg 42.7."]}, "run_times": {"this_property": ["Our DFT code, r²SCAN single point with Bader charges, 2 runs (4 atoms, 1,152 k-points, spin-polarised): 10 min each on 4 vCPUs (Intel Xeon)."]}}